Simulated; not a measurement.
{"material": "amorphous Ga₀.₈Si₀.₂O₁.₆ on 4H-SiC", "family": "amorphous insulators on GaN and silicon carbide", "design": {"channel": "4H-SiC", "host": "Ga", "guest": "Si", "share": 0.2, "nitrogen": 0}, "what": "one periodic stack of amorphous Ga₀.₈Si₀.₂O₁.₆ and 4H-SiC(0001), with two interfaces", "formula": "Ga36C120H24O84Si129", "method": "Quenched from the melt with the learned potential PET-MAD, and partly relaxed in r²SCAN with the channel's inner planes held. The barriers use this stack's line-up, HSE06 edges for the channel, and dielectric-dependent PBE0 edges for the vibrating glass. The channel is two mirrored halves, whose backs are capped with hydrogen and face each other across a gap.", "check_against_measurements": {"summary": "Barriers for holes were compared with 18 photoemission values from three groups, mostly of simple oxides on GaN. A change of insulator within one group's values was 0.63 eV off, against 1.03 eV for predicting no change, but among the metal oxides alone it was hardly better than predicting no change. Barriers for electrons failed the same check (1.6 eV off, no better than no change), and oxynitrides, the interface's own dipole and the other properties are unchecked.", "properties": {"barrier for holes": {"bar": "missed, with an error in a change of 0.63 eV, where 0.5 was allowed and predicting no change gives 1.03", "least_change_taken_as_resolved": "0.65 eV"}}, "failed": {"barrier for electrons": "an error in a change of 1.63 eV, against a bar of 0.50 and 1.60 for predicting no change"}}, "known_limit": "Against 12 measured cases on GaN and SiC, ten of this method's conduction edges were within about 0.8 eV, as often high as low. MgO's was about 3 eV too low, and that of an oxide of Al and Ti 1.5 eV too high. So a change in the barrier for electrons between insulators was no better than predicting none.", "caveats": ["By our own rule, a cell is partly crystallised if its cations' strongest Bragg peak is over half a perfect crystal's. Glassy ones have 0.15 to 0.4 of it, and some lie between.", "The hybrid's gaps of these glasses can miss those of real films by about 2 eV either way. Silica's is 9.9 eV against a measured 8.9 (Afanas'ev and Stesmans, 2000), and MgO's barriers on GaN are 2.3 eV for holes and 0.1 for electrons, against a measured 1.2 and 2.8 (Supardan and colleagues, 2019)."], "quench_ps": 13.8, "partly_crystallised": false, "strongest_bragg_peak_of_the_cations": 0.253, "barriers_ev": {"electrons": -0.901, "holes": 3.409}, "r2scan_gap_at_one_k_point_ev": 1.183, "largest_force_left_ev_angstrom": 0.083, "structure_from_learned_potential": {"lattice_angstrom": [[9.228, 5.328, 0.0], [-9.228, 5.328, 0.0], [0.0, 0.0, 46.9]], "sites_fractional": [["Si", 0.999, 0.5024, 0.5843], ["Si", 0.1642, 0.832, 0.5858], ["Si", 0.9996, 0.0054, 0.5855], ["Si", 0.1654, 0.3371, 0.5846], ["Si", 0.337, 0.6684, 0.5833], ["Si", 0.3345, 0.1699, 0.5851], ["Si", 0.5018, 0.5022, 0.5827], ["Si", 0.6647, 0.833, 0.5851], ["Si", 0.497, 0.9992, 0.5855], ["Si", 0.6694, 0.3356, 0.5833], ["Si", 0.8324, 0.6686, 0.5843], ["Si", 0.8313, 0.1688, 0.5851], ["C", 0.1679, 0.6683, 0.5716], ["C", 0.3299, 0.9997, 0.572], ["C", 0.1674, 0.1701, 0.5717], ["C", 0.3339, 0.501, 0.5707], ["C", 0.5006, 0.8356, 0.5705], ["C", 0.5011, 0.3348, 0.5706], ["C", 0.6668, 0.6685, 0.5704], ["C", 0.8319, 0.0012, 0.5719], ["C", 0.6637, 0.1657, 0.5712], ["C", 0.8341, 0.5027, 0.5702], ["C", 0.0012, 0.8369, 0.5721], ["C", 0.999, 0.3352, 0.5709], ["Si", 0.1669, 0.6672, 0.5309], ["Si", 0.3324, 0.9996, 0.5313], ["Si", 0.1666, 0.1671, 0.5312], ["Si", 0.3332, 0.5001, 0.5304], ["Si", 0.5004, 0.8341, 0.5307], ["Si", 0.5002, 0.3334, 0.5305], ["Si", 0.6667, 0.6671, 0.5305], ["Si", 0.8329, 0.0001, 0.5313], ["Si", 0.6659, 0.166, 0.5309], ["Si", 0.8334, 0.5003, 0.5305], ["Si", 0.0007, 0.8344, 0.5312], ["Si", 0.9996, 0.3335, 0.5308], ["C", 0.1667, 0.5, 0.5173], ["C", 0.3333, 0.8333, 0.5173], ["C", 0.1667, 1.0, 0.5173], ["C", 0.3333, 0.3333, 0.5173], ["C", 0.5, 0.6667, 0.5173], ["C", 0.5, 0.1667, 0.5173], ["C", 0.6667, 0.5, 0.5173], ["C", 0.8333, 0.8333, 0.5173], ["C", 0.6667, 1.0, 0.5173], ["C", 0.8333, 0.3333, 0.5173], ["C", 0.0, 0.6667, 0.5173], ["C", 0.0, 0.1667, 0.5173], ["Si", 0.1667, 0.5, 0.4769], ["Si", 0.3333, 0.8333, 0.4769], ["Si", 0.1667, 1.0, 0.4769], ["Si", 0.3333, 0.3333, 0.4769], ["Si", 0.5, 0.6667, 0.4769], ["Si", 0.5, 0.1667, 0.4769], ["Si", 0.6667, 0.5, 0.4769], ["Si", 0.8333, 0.8333, 0.4769], ["Si", 0.6667, 1.0, 0.4769], ["Si", 0.8333, 0.3333, 0.4769], ["Si", 0.0, 0.6667, 0.4769], ["Si", 0.0, 0.1667, 0.4769], ["C", 0.1667, 0.6667, 0.4635], ["C", 0.3333, 0.0, 0.4635], ["C", 0.1667, 0.1667, 0.4635], ["C", 0.3333, 0.5, 0.4635], ["C", 0.5, 0.8333, 0.4635], ["C", 0.5, 0.3333, 0.4635], ["C", 0.6667, 0.6667, 0.4635], ["C", 0.8333, 0.0, 0.4635], ["C", 0.6667, 0.1667, 0.4635], ["C", 0.8333, 0.5, 0.4635], ["C", 0.0, 0.8333, 0.4635], ["C", 0.0, 0.3333, 0.4635], ["Si", 0.1667, 0.6667, 0.4232], ["Si", 0.3333, 0.0, 0.4232], ["Si", 0.1667, 0.1667, 0.4232], ["Si", 0.3333, 0.5, 0.4232], ["Si", 0.5, 0.8333, 0.4232], ["Si", 0.5, 0.3333, 0.4232], ["Si", 0.6667, 0.6667, 0.4232], ["Si", 0.8333, 0.0, 0.4232], ["Si", 0.6667, 0.1667, 0.4232], ["Si", 0.8333, 0.5, 0.4232], ["Si", 0.0, 0.8333, 0.4232], ["Si", 0.0, 0.3333, 0.4232], ["C", 1.0, 0.5, 0.41], ["C", 0.1667, 0.8333, 0.41], ["C", 0.0, 0.0, 0.41], ["C", 0.1667, 0.3333, 0.41], ["C", 0.3333, 0.6667, 0.41], ["C", 0.3333, 0.1667, 0.41], ["C", 0.5, 0.5, 0.41], ["C", 0.6667, 0.8333, 0.41], ["C", 0.5, 1.0, 0.41], ["C", 0.6667, 0.3333, 0.41], ["C", 0.8333, 0.6667, 0.41], ["C", 0.8333, 0.1667, 0.41], ["Si", 1.0, 0.5, 0.3696], ["Si", 0.1667, 0.8333, 0.3696], ["Si", 0.0, 0.0, 0.3696], ["Si", 0.1667, 0.3333, 0.3696], ["Si", 0.3333, 0.6667, 0.3696], ["Si", 0.3333, 0.1667, 0.3696], ["Si", 0.5, 0.5, 0.3696], ["Si", 0.6667, 0.8333, 0.3696], ["Si", 0.5, 1.0, 0.3696], ["Si", 0.6667, 0.3333, 0.3696], ["Si", 0.8333, 0.6667, 0.3696], ["Si", 0.8333, 0.1667, 0.3696], ["C", 0.1667, 0.6667, 0.3561], ["C", 0.3333, 0.0, 0.3561], ["C", 0.1667, 0.1667, 0.3561], ["C", 0.3333, 0.5, 0.3561], ["C", 0.5, 0.8333, 0.3561], ["C", 0.5, 0.3333, 0.3561], ["C", 0.6667, 0.6667, 0.3561], ["C", 0.8333, 0.0, 0.3561], ["C", 0.6667, 0.1667, 0.3561], ["C", 0.8333, 0.5, 0.3561], ["C", 0.0, 0.8333, 0.3561], ["C", 0.0, 0.3333, 0.3561], ["H", 0.1667, 0.6667, 0.3333], ["H", 0.3333, 0.0, 0.3333], ["H", 0.1667, 0.1667, 0.3333], ["H", 0.3333, 0.5, 0.3333], ["H", 0.5, 0.8333, 0.3333], ["H", 0.5, 0.3333, 0.3333], ["H", 0.6667, 0.6667, 0.3333], ["H", 0.8333, 0.0, 0.3333], ["H", 0.6667, 0.1667, 0.3333], ["H", 0.8333, 0.5, 0.3333], ["H", 0.0, 0.8333, 0.3333], ["H", 0.0, 0.3333, 0.3333], ["Si", 0.0056, 0.5053, 0.9977], ["Si", 0.1647, 0.8362, 1.0], ["Si", 0.9983, 0.0023, 0.0016], ["Si", 0.1612, 0.3308, 0.9987], ["Si", 0.3316, 0.6699, 0.0], ["Si", 0.3262, 0.1647, 0.9986], ["Si", 0.4987, 0.5045, 0.9996], ["Si", 0.6635, 0.8364, 0.0014], ["Si", 0.4988, 0.0046, 0.9986], ["Si", 0.6639, 0.3395, 0.0001], ["Si", 0.8321, 0.6719, 0.9998], ["Si", 0.8327, 0.1743, 0.0], ["C", 0.1668, 0.6699, 0.0133], ["C", 0.3335, 0.003, 0.0132], ["C", 0.1646, 0.1686, 0.0139], ["C", 0.3302, 0.5005, 0.0123], ["C", 0.4973, 0.8371, 0.0132], ["C", 0.4959, 0.3358, 0.0122], ["C", 0.6635, 0.6685, 0.0141], ["C", 0.831, 0.0051, 0.0133], ["C", 0.6652, 0.1718, 0.0128], ["C", 0.8345, 0.5034, 0.0118], ["C", 0.9981, 0.8355, 0.0143], ["C", 0.9992, 0.3364, 0.0132], ["Si", 0.1666, 0.6671, 0.0534], ["Si", 0.3335, 0.0005, 0.0532], ["Si", 0.1666, 0.167, 0.0536], ["Si", 0.3327, 0.4998, 0.0531], ["Si", 0.499, 0.834, 0.0535], ["Si", 0.499, 0.3336, 0.0532], ["Si", 0.666, 0.6666, 0.0538], ["Si", 0.8331, 0.0012, 0.0537], ["Si", 0.6664, 0.1676, 0.0534], ["Si", 0.8341, 0.5006, 0.0529], ["Si", 0.9998, 0.8335, 0.0539], ["Si", 1.0, 0.3339, 0.0533], ["C", 0.1667, 0.5, 0.067], ["C", 0.3333, 0.8333, 0.067], ["C", 0.1667, 1.0, 0.067], ["C", 0.3333, 0.3333, 0.067], ["C", 0.5, 0.6667, 0.067], ["C", 0.5, 0.1667, 0.067], ["C", 0.6667, 0.5, 0.067], ["C", 0.8333, 0.8333, 0.067], ["C", 0.6667, 1.0, 0.067], ["C", 0.8333, 0.3333, 0.067], ["C", 0.0, 0.6667, 0.067], ["C", 0.0, 0.1667, 0.067], ["Si", 0.1667, 0.5, 0.1074], ["Si", 0.3333, 0.8333, 0.1074], ["Si", 0.1667, 1.0, 0.1074], ["Si", 0.3333, 0.3333, 0.1074], ["Si", 0.5, 0.6667, 0.1074], ["Si", 0.5, 0.1667, 0.1074], ["Si", 0.6667, 0.5, 0.1074], ["Si", 0.8333, 0.8333, 0.1074], ["Si", 0.6667, 1.0, 0.1074], ["Si", 0.8333, 0.3333, 0.1074], ["Si", 0.0, 0.6667, 0.1074], ["Si", 0.0, 0.1667, 0.1074], ["C", 0.1667, 0.6667, 0.1208], ["C", 0.3333, 0.0, 0.1208], ["C", 0.1667, 0.1667, 0.1208], ["C", 0.3333, 0.5, 0.1208], ["C", 0.5, 0.8333, 0.1208], ["C", 0.5, 0.3333, 0.1208], ["C", 0.6667, 0.6667, 0.1208], ["C", 0.8333, 0.0, 0.1208], ["C", 0.6667, 0.1667, 0.1208], ["C", 0.8333, 0.5, 0.1208], ["C", 0.0, 0.8333, 0.1208], ["C", 0.0, 0.3333, 0.1208], ["Si", 0.1667, 0.6667, 0.1611], ["Si", 0.3333, 0.0, 0.1611], ["Si", 0.1667, 0.1667, 0.1611], ["Si", 0.3333, 0.5, 0.1611], ["Si", 0.5, 0.8333, 0.1611], ["Si", 0.5, 0.3333, 0.1611], ["Si", 0.6667, 0.6667, 0.1611], ["Si", 0.8333, 0.0, 0.1611], ["Si", 0.6667, 0.1667, 0.1611], ["Si", 0.8333, 0.5, 0.1611], ["Si", 0.0, 0.8333, 0.1611], ["Si", 0.0, 0.3333, 0.1611], ["C", 1.0, 0.5, 0.1744], ["C", 0.1667, 0.8333, 0.1744], ["C", 0.0, 0.0, 0.1744], ["C", 0.1667, 0.3333, 0.1744], ["C", 0.3333, 0.6667, 0.1744], ["C", 0.3333, 0.1667, 0.1744], ["C", 0.5, 0.5, 0.1744], ["C", 0.6667, 0.8333, 0.1744], ["C", 0.5, 1.0, 0.1744], ["C", 0.6667, 0.3333, 0.1744], ["C", 0.8333, 0.6667, 0.1744], ["C", 0.8333, 0.1667, 0.1744], ["Si", 1.0, 0.5, 0.2147], ["Si", 0.1667, 0.8333, 0.2147], ["Si", 0.0, 0.0, 0.2147], ["Si", 0.1667, 0.3333, 0.2147], ["Si", 0.3333, 0.6667, 0.2147], ["Si", 0.3333, 0.1667, 0.2147], ["Si", 0.5, 0.5, 0.2147], ["Si", 0.6667, 0.8333, 0.2147], ["Si", 0.5, 1.0, 0.2147], ["Si", 0.6667, 0.3333, 0.2147], ["Si", 0.8333, 0.6667, 0.2147], ["Si", 0.8333, 0.1667, 0.2147], ["C", 0.1667, 0.6667, 0.2282], ["C", 0.3333, 0.0, 0.2282], ["C", 0.1667, 0.1667, 0.2282], ["C", 0.3333, 0.5, 0.2282], ["C", 0.5, 0.8333, 0.2282], ["C", 0.5, 0.3333, 0.2282], ["C", 0.6667, 0.6667, 0.2282], ["C", 0.8333, 0.0, 0.2282], ["C", 0.6667, 0.1667, 0.2282], ["C", 0.8333, 0.5, 0.2282], ["C", 0.0, 0.8333, 0.2282], ["C", 0.0, 0.3333, 0.2282], ["H", 0.1667, 0.6667, 0.251], ["H", 0.3333, 0.0, 0.251], ["H", 0.1667, 0.1667, 0.251], ["H", 0.3333, 0.5, 0.251], ["H", 0.5, 0.8333, 0.251], ["H", 0.5, 0.3333, 0.251], ["H", 0.6667, 0.6667, 0.251], ["H", 0.8333, 0.0, 0.251], ["H", 0.6667, 0.1667, 0.251], ["H", 0.8333, 0.5, 0.251], ["H", 0.0, 0.8333, 0.251], ["H", 0.0, 0.3333, 0.251], ["Ga", 0.7384, 0.8914, 0.6925], ["O", 0.0892, 0.2055, 0.7469], ["O", 0.883, 0.2687, 0.7261], ["Ga", 0.5184, 0.9384, 0.8527], ["O", 0.5309, 0.0684, 0.8219], ["O", 0.4774, 0.368, 0.818], ["O", 0.5378, 0.584, 0.8668], ["O", 0.4787, 0.9847, 0.6201], ["O", 0.4519, 0.3251, 0.9082], ["Si", 0.2981, 0.046, 0.7252], ["O", 0.3824, 0.1776, 0.8598], ["O", 0.6873, 0.4389, 0.7158], ["Ga", 0.8451, 0.1963, 0.6898], ["Ga", 0.5149, 0.5138, 0.7932], ["Ga", 0.9661, 0.7295, 0.6459], ["Ga", 0.1786, 0.5862, 0.9365], ["O", 0.8947, 0.0801, 0.9162], ["O", 0.3151, 0.4935, 0.6638], ["O", 0.2761, 0.0454, 0.8017], ["Ga", 0.3043, 0.9046, 0.7848], ["Ga", 0.3332, 0.8236, 0.6372], ["Si", 0.7291, 0.4383, 0.6818], ["Ga", 0.4674, 0.9226, 0.6993], ["O", 0.6499, 0.3954, 0.863], ["O", 0.9848, 0.8794, 0.9203], ["O", 0.5162, 0.019, 0.9637], ["Si", 0.0176, 0.0375, 0.6545], ["O", 0.5897, 0.4922, 0.7593], ["O", 0.1596, 0.812, 0.6224], ["O", 0.8207, 0.6786, 0.9658], ["O", 0.2793, 0.9187, 0.7475], ["O", 0.8579, 0.9397, 0.7243], ["O", 0.6643, 0.0183, 0.6956], ["Ga", 0.5001, 0.6814, 0.943], ["O", 0.9935, 0.9993, 0.9667], ["O", 0.1657, 0.3526, 0.6191], ["O", 0.8732, 0.5819, 0.6721], ["Si", 0.0262, 0.4092, 0.8811], ["O", 0.1582, 0.543, 0.8635], ["Ga", 0.5662, 0.4163, 0.939], ["O", 0.2794, 0.3795, 0.8619], ["O", 0.5032, 0.5133, 0.9632], ["O", 0.002, 0.0209, 0.6199], ["O", 0.1612, 0.839, 0.9659], ["O", 0.1269, 0.2125, 0.8172], ["O", 0.758, 0.3034, 0.6728], ["O", 0.9449, 0.8673, 0.8187], ["Ga", 0.1581, 0.9834, 0.9452], ["O", 0.5694, 0.4015, 0.6703], ["Ga", 0.8754, 0.764, 0.7846], ["Ga", 0.7635, 0.8268, 0.8338], ["O", 0.3965, 0.2087, 0.7378], ["Ga", 0.0978, 0.0403, 0.8052], ["O", 0.3502, 0.6726, 0.6188], ["O", 0.4577, 0.9779, 0.8856], ["O", 0.891, 0.4339, 0.8819], ["O", 0.364, 0.5361, 0.7783], ["O", 0.3502, 0.1866, 0.6197], ["Ga", 0.8662, 0.345, 0.6384], ["O", 0.9088, 0.6208, 0.7681], ["O", 0.1375, 0.0208, 0.7185], ["O", 0.6734, 0.3411, 0.6185], ["Si", 0.8532, 0.254, 0.7599], ["Ga", 0.9982, 0.2328, 0.939], ["O", 0.1483, 0.3197, 0.9641], ["O", 0.6802, 0.944, 0.832], ["Ga", 0.4635, 0.3815, 0.8627], ["O", 0.0883, 0.0876, 0.866], ["O", 0.5905, 0.7105, 0.6771], ["O", 0.6616, 0.8347, 0.9666], ["Ga", 0.5103, 0.3367, 0.6349], ["Si", 0.0189, 0.0355, 0.7376], ["Ga", 0.4807, 0.3924, 0.726], ["Ga", 0.5117, 0.6602, 0.639], ["O", 0.268, 0.0139, 0.9126], ["O", 0.0279, 0.5074, 0.9638], ["O", 0.8304, 0.1912, 0.9637], ["O", 0.6878, 0.6953, 0.8016], ["O", 0.4686, 0.7713, 0.7228], ["O", 0.3617, 0.6126, 0.9136], ["Si", 0.733, 0.3974, 0.8911], ["Ga", 0.9569, 0.9851, 0.8927], ["O", 0.3089, 0.1539, 0.9643], ["O", 0.1556, 0.1973, 0.6627], ["O", 0.8136, 0.8217, 0.8708], ["O", 0.7911, 0.0967, 0.7751], ["O", 0.5029, 0.5005, 0.6186], ["Si", 0.1238, 0.2378, 0.8515], ["Ga", 0.8314, 0.8356, 0.9463], ["O", 0.7329, 0.5244, 0.912], ["O", 0.6521, 0.817, 0.6195], ["O", 0.3409, 0.6707, 0.9646], ["O", 0.0158, 0.894, 0.6655], ["Ga", 0.206, 0.702, 0.84], ["O", 0.1438, 0.6906, 0.9117], ["Ga", 0.7399, 0.458, 0.7539], ["O", 0.4611, 0.8665, 0.782], ["Ga", 0.4, 0.6206, 0.6948], ["O", 0.3551, 0.4645, 0.7214], ["O", 0.8802, 0.0427, 0.6701], ["O", 0.8311, 0.6732, 0.6185], ["Ga", 0.1951, 0.4031, 0.752], ["O", 0.0085, 0.3821, 0.7749], ["O", 0.1992, 0.5904, 0.7459], ["Ga", 0.436, 0.1771, 0.8233], ["Ga", 0.4374, 0.1469, 0.8959], ["O", 0.992, 0.5079, 0.6191], ["O", 0.1728, 0.7148, 0.8002], ["O", 0.9952, 0.2709, 0.8615], ["Ga", 0.2375, 0.8529, 0.8926], ["O", 0.7346, 0.3022, 0.7687], ["O", 0.1817, 0.8391, 0.8554], ["O", 0.6501, 0.3346, 0.9639], ["O", 0.3975, 0.7398, 0.8474], ["Ga", 0.3586, 0.5839, 0.8745], ["Ga", 0.3937, 0.7047, 0.7584], ["Ga", 0.6631, 0.1774, 0.9469], ["O", 0.6672, 0.7403, 0.9214], ["Ga", 0.6376, 0.0117, 0.7981], ["O", 0.6529, 0.2403, 0.9099], ["Ga", 0.6954, 0.656, 0.8909], ["Ga", 0.0635, 0.5779, 0.7725], ["O", 0.8302, 0.1817, 0.6193], ["Si", 0.1636, 0.3496, 0.6537], ["O", 0.0053, 0.95, 0.7689], ["O", 0.0131, 0.3403, 0.6658], ["O", 0.3663, 0.7762, 0.6727], ["O", 0.0714, 0.396, 0.9138], ["O", 0.3772, 0.0258, 0.6976]]}, "structure_after_r2scan": {"lattice_angstrom": [[9.228, 5.328, 0.0], [-9.228, 5.328, 0.0], [0.0, 0.0, 46.9]], "sites_fractional": [["Si", 0.9989, 0.4999, 0.5845], ["Si", 0.1648, 0.8295, 0.5856], ["Si", 1.0, 0.002, 0.585], ["Si", 0.165, 0.3336, 0.5846], ["Si", 0.3375, 0.6656, 0.5833], ["Si", 0.3343, 0.1676, 0.5851], ["Si", 0.5018, 0.5, 0.5828], ["Si", 0.6662, 0.8325, 0.5847], ["Si", 0.4971, 0.9971, 0.5854], ["Si", 0.6696, 0.3335, 0.5834], ["Si", 0.8321, 0.6663, 0.5842], ["Si", 0.8315, 0.1659, 0.5847], ["C", 0.1682, 0.6657, 0.5718], ["C", 0.3302, 0.9981, 0.5721], ["C", 0.1672, 0.1676, 0.5717], ["C", 0.3336, 0.4981, 0.5709], ["C", 0.5008, 0.8338, 0.5706], ["C", 0.5014, 0.3331, 0.5708], ["C", 0.6667, 0.6667, 0.5705], ["C", 0.8331, 0.9997, 0.5717], ["C", 0.6641, 0.164, 0.5713], ["C", 0.8342, 0.5008, 0.5704], ["C", 0.0012, 0.8341, 0.5721], ["C", 0.9994, 0.3334, 0.5711], ["Si", 0.1669, 0.6666, 0.5309], ["Si", 0.3322, 0.9993, 0.5313], ["Si", 0.1666, 0.1667, 0.5311], ["Si", 0.3332, 0.4996, 0.5305], ["Si", 0.5004, 0.8338, 0.5307], ["Si", 0.5003, 0.3333, 0.5305], ["Si", 0.6667, 0.6667, 0.5305], ["Si", 0.833, 0.9999, 0.5311], ["Si", 0.6658, 0.1656, 0.5309], ["Si", 0.8334, 0.4999, 0.5305], ["Si", 0.0008, 0.8338, 0.5312], ["Si", 0.9997, 0.3333, 0.5309], ["C", 0.1667, 0.5, 0.5173], ["C", 0.3333, 0.8333, 0.5173], ["C", 0.1667, 1.0, 0.5173], ["C", 0.3333, 0.3333, 0.5173], ["C", 0.5, 0.6667, 0.5173], ["C", 0.5, 0.1667, 0.5173], ["C", 0.6667, 0.5, 0.5173], ["C", 0.8333, 0.8333, 0.5173], ["C", 0.6667, 1.0, 0.5173], ["C", 0.8333, 0.3333, 0.5173], ["C", 0.0, 0.6667, 0.5173], ["C", 0.0, 0.1667, 0.5173], ["Si", 0.1667, 0.5, 0.4769], ["Si", 0.3333, 0.8333, 0.4769], ["Si", 0.1667, 1.0, 0.4769], ["Si", 0.3333, 0.3333, 0.4769], ["Si", 0.5, 0.6667, 0.4769], ["Si", 0.5, 0.1667, 0.4769], ["Si", 0.6667, 0.5, 0.4769], ["Si", 0.8333, 0.8333, 0.4769], ["Si", 0.6667, 1.0, 0.4769], ["Si", 0.8333, 0.3333, 0.4769], ["Si", 0.0, 0.6667, 0.4769], ["Si", 0.0, 0.1667, 0.4769], ["C", 0.1667, 0.6667, 0.4635], ["C", 0.3333, 0.0, 0.4635], ["C", 0.1667, 0.1667, 0.4635], ["C", 0.3333, 0.5, 0.4635], ["C", 0.5, 0.8333, 0.4635], ["C", 0.5, 0.3333, 0.4635], ["C", 0.6667, 0.6667, 0.4635], ["C", 0.8333, 0.0, 0.4635], ["C", 0.6667, 0.1667, 0.4635], ["C", 0.8333, 0.5, 0.4635], ["C", 0.0, 0.8333, 0.4635], ["C", 0.0, 0.3333, 0.4635], ["Si", 0.1667, 0.6667, 0.4232], ["Si", 0.3333, 0.0, 0.4232], ["Si", 0.1667, 0.1667, 0.4232], ["Si", 0.3333, 0.5, 0.4232], ["Si", 0.5, 0.8333, 0.4232], ["Si", 0.5, 0.3333, 0.4232], ["Si", 0.6667, 0.6667, 0.4232], ["Si", 0.8333, 0.0, 0.4232], ["Si", 0.6667, 0.1667, 0.4232], ["Si", 0.8333, 0.5, 0.4232], ["Si", 0.0, 0.8333, 0.4232], ["Si", 0.0, 0.3333, 0.4232], ["C", 1.0, 0.5, 0.41], ["C", 0.1667, 0.8333, 0.41], ["C", 0.0, 0.0, 0.41], ["C", 0.1667, 0.3333, 0.41], ["C", 0.3333, 0.6667, 0.41], ["C", 0.3333, 0.1667, 0.41], ["C", 0.5, 0.5, 0.41], ["C", 0.6667, 0.8333, 0.41], ["C", 0.5, 1.0, 0.41], ["C", 0.6667, 0.3333, 0.41], ["C", 0.8333, 0.6667, 0.41], ["C", 0.8333, 0.1667, 0.41], ["Si", 1.0, 0.5, 0.3696], ["Si", 0.1667, 0.8333, 0.3696], ["Si", 0.0, 0.0, 0.3696], ["Si", 0.1667, 0.3333, 0.3696], ["Si", 0.3333, 0.6667, 0.3696], ["Si", 0.3333, 0.1667, 0.3696], ["Si", 0.5, 0.5, 0.3696], ["Si", 0.6667, 0.8333, 0.3696], ["Si", 0.5, 1.0, 0.3696], ["Si", 0.6667, 0.3333, 0.3696], ["Si", 0.8333, 0.6667, 0.3696], ["Si", 0.8333, 0.1667, 0.3696], ["C", 0.1667, 0.6667, 0.3561], ["C", 0.3333, 0.0, 0.3561], ["C", 0.1667, 0.1667, 0.3561], ["C", 0.3333, 0.5, 0.3561], ["C", 0.5, 0.8333, 0.3561], ["C", 0.5, 0.3333, 0.3561], ["C", 0.6667, 0.6667, 0.3561], ["C", 0.8333, 0.0, 0.3561], ["C", 0.6667, 0.1667, 0.3561], ["C", 0.8333, 0.5, 0.3561], ["C", 0.0, 0.8333, 0.3561], ["C", 0.0, 0.3333, 0.3561], ["H", 0.1667, 0.6667, 0.3333], ["H", 0.3333, 0.0, 0.3333], ["H", 0.1667, 0.1667, 0.3333], ["H", 0.3333, 0.5, 0.3333], ["H", 0.5, 0.8333, 0.3333], ["H", 0.5, 0.3333, 0.3333], ["H", 0.6667, 0.6667, 0.3333], ["H", 0.8333, 0.0, 0.3333], ["H", 0.6667, 0.1667, 0.3333], ["H", 0.8333, 0.5, 0.3333], ["H", 0.0, 0.8333, 0.3333], ["H", 0.0, 0.3333, 0.3333], ["Si", 0.0058, 0.5012, 0.9979], ["Si", 0.1661, 0.8326, 0.0002], ["Si", 0.9998, 0.0005, 0.0016], ["Si", 0.1634, 0.3287, 0.9993], ["Si", 0.3331, 0.6661, 0.9999], ["Si", 0.3276, 0.1614, 0.9986], ["Si", 0.5004, 0.5004, 0.9999], ["Si", 0.6644, 0.8329, 0.0012], ["Si", 0.4994, 0.0006, 0.999], ["Si", 0.6655, 0.3356, 0.0004], ["Si", 0.8336, 0.6694, 0.9997], ["Si", 0.8346, 0.1699, 0.0007], ["C", 0.1679, 0.6666, 0.0131], ["C", 0.3343, 0.0002, 0.0132], ["C", 0.1663, 0.1661, 0.0138], ["C", 0.3323, 0.4979, 0.0123], ["C", 0.4983, 0.8338, 0.013], ["C", 0.4972, 0.3321, 0.0121], ["C", 0.6647, 0.6658, 0.0139], ["C", 0.8317, 0.0012, 0.0133], ["C", 0.6667, 0.1686, 0.0128], ["C", 0.8353, 0.5008, 0.0117], ["C", 0.9997, 0.8338, 0.0141], ["C", 0.0003, 0.3335, 0.0134], ["Si", 0.1668, 0.6665, 0.0533], ["Si", 0.3336, 0.0, 0.0533], ["Si", 0.1668, 0.1664, 0.0537], ["Si", 0.333, 0.4993, 0.0532], ["Si", 0.499, 0.8333, 0.0535], ["Si", 0.4991, 0.333, 0.0533], ["Si", 0.6661, 0.6662, 0.0538], ["Si", 0.8332, 0.0003, 0.0538], ["Si", 0.6667, 0.1671, 0.0535], ["Si", 0.8342, 0.5003, 0.0529], ["Si", 1.0, 0.8334, 0.0538], ["Si", 0.0001, 0.3334, 0.0535], ["C", 0.1667, 0.5, 0.067], ["C", 0.3333, 0.8333, 0.067], ["C", 0.1667, 1.0, 0.067], ["C", 0.3333, 0.3333, 0.067], ["C", 0.5, 0.6667, 0.067], ["C", 0.5, 0.1667, 0.067], ["C", 0.6667, 0.5, 0.067], ["C", 0.8333, 0.8333, 0.067], ["C", 0.6667, 1.0, 0.067], ["C", 0.8333, 0.3333, 0.067], ["C", 0.0, 0.6667, 0.067], ["C", 0.0, 0.1667, 0.067], ["Si", 0.1667, 0.5, 0.1074], ["Si", 0.3333, 0.8333, 0.1074], ["Si", 0.1667, 1.0, 0.1074], ["Si", 0.3333, 0.3333, 0.1074], ["Si", 0.5, 0.6667, 0.1074], ["Si", 0.5, 0.1667, 0.1074], ["Si", 0.6667, 0.5, 0.1074], ["Si", 0.8333, 0.8333, 0.1074], ["Si", 0.6667, 1.0, 0.1074], ["Si", 0.8333, 0.3333, 0.1074], ["Si", 0.0, 0.6667, 0.1074], ["Si", 0.0, 0.1667, 0.1074], ["C", 0.1667, 0.6667, 0.1208], ["C", 0.3333, 0.0, 0.1208], ["C", 0.1667, 0.1667, 0.1208], ["C", 0.3333, 0.5, 0.1208], ["C", 0.5, 0.8333, 0.1208], ["C", 0.5, 0.3333, 0.1208], ["C", 0.6667, 0.6667, 0.1208], ["C", 0.8333, 0.0, 0.1208], ["C", 0.6667, 0.1667, 0.1208], ["C", 0.8333, 0.5, 0.1208], ["C", 0.0, 0.8333, 0.1208], ["C", 0.0, 0.3333, 0.1208], ["Si", 0.1667, 0.6667, 0.1611], ["Si", 0.3333, 0.0, 0.1611], ["Si", 0.1667, 0.1667, 0.1611], ["Si", 0.3333, 0.5, 0.1611], ["Si", 0.5, 0.8333, 0.1611], ["Si", 0.5, 0.3333, 0.1611], ["Si", 0.6667, 0.6667, 0.1611], ["Si", 0.8333, 0.0, 0.1611], ["Si", 0.6667, 0.1667, 0.1611], ["Si", 0.8333, 0.5, 0.1611], ["Si", 0.0, 0.8333, 0.1611], ["Si", 0.0, 0.3333, 0.1611], ["C", 1.0, 0.5, 0.1744], ["C", 0.1667, 0.8333, 0.1744], ["C", 0.0, 0.0, 0.1744], ["C", 0.1667, 0.3333, 0.1744], ["C", 0.3333, 0.6667, 0.1744], ["C", 0.3333, 0.1667, 0.1744], ["C", 0.5, 0.5, 0.1744], ["C", 0.6667, 0.8333, 0.1744], ["C", 0.5, 1.0, 0.1744], ["C", 0.6667, 0.3333, 0.1744], ["C", 0.8333, 0.6667, 0.1744], ["C", 0.8333, 0.1667, 0.1744], ["Si", 1.0, 0.5, 0.2147], ["Si", 0.1667, 0.8333, 0.2147], ["Si", 0.0, 0.0, 0.2147], ["Si", 0.1667, 0.3333, 0.2147], ["Si", 0.3333, 0.6667, 0.2147], ["Si", 0.3333, 0.1667, 0.2147], ["Si", 0.5, 0.5, 0.2147], ["Si", 0.6667, 0.8333, 0.2147], ["Si", 0.5, 1.0, 0.2147], ["Si", 0.6667, 0.3333, 0.2147], ["Si", 0.8333, 0.6667, 0.2147], ["Si", 0.8333, 0.1667, 0.2147], ["C", 0.1667, 0.6667, 0.2282], ["C", 0.3333, 0.0, 0.2282], ["C", 0.1667, 0.1667, 0.2282], ["C", 0.3333, 0.5, 0.2282], ["C", 0.5, 0.8333, 0.2282], ["C", 0.5, 0.3333, 0.2282], ["C", 0.6667, 0.6667, 0.2282], ["C", 0.8333, 0.0, 0.2282], ["C", 0.6667, 0.1667, 0.2282], ["C", 0.8333, 0.5, 0.2282], ["C", 0.0, 0.8333, 0.2282], ["C", 0.0, 0.3333, 0.2282], ["H", 0.1667, 0.6667, 0.251], ["H", 0.3333, 0.0, 0.251], ["H", 0.1667, 0.1667, 0.251], ["H", 0.3333, 0.5, 0.251], ["H", 0.5, 0.8333, 0.251], ["H", 0.5, 0.3333, 0.251], ["H", 0.6667, 0.6667, 0.251], ["H", 0.8333, 0.0, 0.251], ["H", 0.6667, 0.1667, 0.251], ["H", 0.8333, 0.5, 0.251], ["H", 0.0, 0.8333, 0.251], ["H", 0.0, 0.3333, 0.251], ["Ga", 0.7438, 0.8756, 0.6923], ["O", 0.0927, 0.1814, 0.7474], ["O", 0.8878, 0.2463, 0.7259], ["Ga", 0.5268, 0.9137, 0.8531], ["O", 0.5348, 0.0402, 0.8216], ["O", 0.4854, 0.3428, 0.8181], ["O", 0.5489, 0.5664, 0.8669], ["O", 0.4791, 0.9812, 0.6201], ["O", 0.4588, 0.3068, 0.9078], ["Si", 0.3025, 0.0244, 0.7276], ["O", 0.3988, 0.1586, 0.8603], ["O", 0.6901, 0.4165, 0.7158], ["Ga", 0.8445, 0.1803, 0.689], ["Ga", 0.5213, 0.4872, 0.7933], ["Ga", 0.9662, 0.7144, 0.645], ["Ga", 0.1782, 0.5632, 0.9378], ["O", 0.8969, 0.06, 0.9164], ["O", 0.3075, 0.4764, 0.6649], ["O", 0.2787, 0.0174, 0.8031], ["Ga", 0.3067, 0.875, 0.7866], ["Ga", 0.3358, 0.8193, 0.6369], ["Si", 0.7269, 0.4209, 0.6814], ["Ga", 0.4709, 0.9023, 0.6996], ["O", 0.6642, 0.3837, 0.8634], ["O", 0.9972, 0.8719, 0.9213], ["O", 0.5164, 0.0125, 0.9639], ["Si", 0.017, 0.0228, 0.6539], ["O", 0.5966, 0.4695, 0.7593], ["O", 0.1605, 0.8065, 0.6224], ["O", 0.8257, 0.6783, 0.9657], ["O", 0.2808, 0.8958, 0.7496], ["O", 0.8619, 0.9154, 0.7241], ["O", 0.6679, 0.9998, 0.6972], ["Ga", 0.5062, 0.6725, 0.9432], ["O", 0.9961, 0.003, 0.9662], ["O", 0.1642, 0.344, 0.6193], ["O", 0.8687, 0.5659, 0.6714], ["Si", 0.0331, 0.3868, 0.8823], ["O", 0.1656, 0.5185, 0.8643], ["Ga", 0.5615, 0.3986, 0.9397], ["O", 0.2905, 0.3588, 0.8614], ["O", 0.5066, 0.5047, 0.9631], ["O", 0.0024, 0.0114, 0.6196], ["O", 0.1647, 0.8326, 0.9661], ["O", 0.1314, 0.1871, 0.8176], ["O", 0.7553, 0.2862, 0.6725], ["O", 0.9505, 0.8396, 0.8193], ["Ga", 0.1697, 0.9775, 0.9452], ["O", 0.5647, 0.3836, 0.6713], ["Ga", 0.8816, 0.7383, 0.7851], ["Ga", 0.7677, 0.7977, 0.8344], ["O", 0.3971, 0.1878, 0.7404], ["Ga", 0.1019, 0.0143, 0.806], ["O", 0.353, 0.668, 0.619], ["O", 0.472, 0.9579, 0.886], ["O", 0.8994, 0.4143, 0.8828], ["O", 0.3702, 0.5083, 0.7782], ["O", 0.3497, 0.1837, 0.6197], ["Ga", 0.8654, 0.336, 0.638], ["O", 0.9131, 0.5936, 0.769], ["O", 0.1419, 0.9959, 0.7197], ["O", 0.6731, 0.3374, 0.6188], ["Si", 0.8532, 0.2269, 0.7596], ["Ga", 0.001, 0.2073, 0.9411], ["O", 0.1533, 0.3185, 0.9646], ["O", 0.6861, 0.9163, 0.8317], ["Ga", 0.4759, 0.3624, 0.8631], ["O", 0.101, 0.0692, 0.8669], ["O", 0.5933, 0.6973, 0.6764], ["O", 0.6631, 0.8295, 0.9661], ["Ga", 0.5099, 0.3331, 0.6347], ["Si", 0.0215, 0.0108, 0.738], ["Ga", 0.4864, 0.3678, 0.7259], ["Ga", 0.5197, 0.6631, 0.6378], ["O", 0.2838, 0.9961, 0.9136], ["O", 0.026, 0.4994, 0.9639], ["O", 0.8341, 0.1802, 0.964], ["O", 0.6939, 0.6678, 0.8021], ["O", 0.4636, 0.7448, 0.7226], ["O", 0.3702, 0.5906, 0.9137], ["Si", 0.743, 0.3835, 0.8921], ["Ga", 0.9645, 0.969, 0.8928], ["O", 0.3135, 0.1507, 0.9639], ["O", 0.1521, 0.1828, 0.6628], ["O", 0.8249, 0.8027, 0.8712], ["O", 0.7905, 0.0678, 0.7742], ["O", 0.5044, 0.4983, 0.619], ["Si", 0.1334, 0.2176, 0.8519], ["Ga", 0.8377, 0.835, 0.9463], ["O", 0.7379, 0.5078, 0.9129], ["O", 0.6578, 0.8204, 0.6193], ["O", 0.3434, 0.6614, 0.9642], ["O", 0.0131, 0.8785, 0.6652], ["Ga", 0.2126, 0.6772, 0.8414], ["O", 0.1523, 0.6681, 0.9114], ["Ga", 0.7445, 0.4325, 0.7538], ["O", 0.4631, 0.8364, 0.7823], ["Ga", 0.4041, 0.5992, 0.6943], ["O", 0.3632, 0.4423, 0.7214], ["O", 0.8797, 0.0272, 0.6699], ["O", 0.829, 0.6687, 0.6186], ["Ga", 0.2046, 0.3776, 0.7513], ["O", 0.0039, 0.352, 0.776], ["O", 0.2009, 0.5594, 0.7474], ["Ga", 0.4422, 0.1516, 0.8235], ["Ga", 0.4508, 0.128, 0.8964], ["O", 0.99, 0.5031, 0.6196], ["O", 0.175, 0.6848, 0.8016], ["O", 0.0046, 0.2499, 0.8622], ["Ga", 0.2519, 0.834, 0.8939], ["O", 0.7315, 0.2723, 0.768], ["O", 0.2001, 0.8225, 0.8562], ["O", 0.6519, 0.3251, 0.9639], ["O", 0.4051, 0.7159, 0.8478], ["Ga", 0.3674, 0.5616, 0.8752], ["Ga", 0.3963, 0.6763, 0.7585], ["Ga", 0.6679, 0.1678, 0.948], ["O", 0.6744, 0.7314, 0.9211], ["Ga", 0.6406, 0.9821, 0.7979], ["O", 0.6614, 0.2252, 0.9104], ["Ga", 0.7038, 0.6403, 0.8921], ["Ga", 0.0649, 0.5468, 0.774], ["O", 0.8294, 0.1739, 0.6191], ["Si", 0.1596, 0.3348, 0.6536], ["O", 0.0057, 0.9255, 0.7694], ["O", 0.009, 0.3251, 0.6658], ["O", 0.3716, 0.7668, 0.6718], ["O", 0.0759, 0.3724, 0.9149], ["O", 0.3871, 0.011, 0.7004]]}, "definitions": "The barrier for holes is the channel's valence edge less the insulator's, and that for electrons is the insulator's conduction edge less the channel's. By our own rule, the glass's valence edge passes over one filled level for every 20 anions, which in oxides usually puts it 0.2 to 0.7 eV under the highest, and with nitrogen can put it further. Its conduction edge passes over up to as many empty levels that are spread over fewer than ten atoms.", "run_times": ["r²SCAN and HSE06 on the channel's crystal (8 atoms): 8 s on 16 vCPUs (Intel Xeon).", "melt, quench and vibrations of the glass with PET-MAD, 6 runs (117 atoms): 2,373 to 4,207 s each on 4 vCPUs (AMD EPYC).", "r²SCAN relaxation of the glass in the DFT code, 6 runs (117 atoms): 227 to 546 s each on 16 vCPUs (AMD EPYC, Intel Xeon).", "levels of the glass in the DFT code, once with HSE06 and twice with dielectric-dependent PBE0, 6 runs (117 atoms): 322 to 567 s each on 16 vCPUs (AMD EPYC).", "melt and quench of the insulator on the channel with PET-MAD, 10 runs (297 atoms): 1,371 to 3,341 s each on 16 vCPUs (AMD EPYC).", "r²SCAN relaxation of the stack in the DFT code, 10 runs (393 atoms): 191 to 1,178 s each on 16 vCPUs (AMD EPYC, Intel Xeon)."]}